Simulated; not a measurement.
{"formula": "Ba2Sr", "space_group": "Immm", "property": "orbital make-up of the electronic states", "method": {"name": "r²SCAN, with Löwdin's projections of the states", "program": "our DFT code", "known_error": "In our tests on 61 crystals, our DFT code and VASP agreed within 0.05 eV on a centre and 1 point on a share nine times in ten, but another choice of orbitals often changes a share by 10 to 60% of itself, and typically moves a centre by 0.1 eV, or by 0.3 for an early metal's d and 0.7 for a metal's p."}, "notes": ["Our DFT code projects the states on free atoms' orbitals, made orthogonal by Löwdin's method, and our own script averages over energy, so counts and shares are approximate."], "caution": "The crystal's structure or ground state is in some doubt; see the notes after the results.", "structure": {"cell": {"a": 4.309, "b": 6.823, "c": 12.968}, "sites": [["Ba", "4i", 0, 0, 0.3328], ["Sr", "2a", 0, 0, 0]], "relaxed_in": "r²SCAN", "starting_structure": "a calculated one from the Alexandria database"}, "values": {"filled_shells": null, "shares_at_the_fermi_level_percent": null}, "ground_state": {"method": "r²SCAN", "program": "our DFT code", "energy_above_hull_meV_per_atom": 22, "magnetic_order": "ferromagnetic", "kind_of_order_is_decided_in_this_method": false}, "notes_on_the_results": {"notes": ["A run for this analysis departs from the ground state's: the energy differs by over 25 meV per atom. So one of the two isn't converged, or they are in different states. For that reason its figures, which follow, don't count as the crystal's values. Filled states per atom, of the shells that this analysis covers, with their centre, and in brackets their mean energies around the 10% and the 90% mark: Ba 5p, 6.0 electrons at −14.81 eV (−14.97 to −14.69). Energies are from the Fermi level, and states are counted down to −17 eV. A shell may have gaps between its marks, and a little weight in a distant band can pull either one far out.", "A run for this analysis departs from the ground state's: the energy differs by over 25 meV per atom. So one of the two isn't converged, or they are in different states. For that reason its figures, which follow, don't count as the crystal's values. States at the Fermi level, per eV and per atom of each element: Ba 5d 0.849 and Sr 4d 0.459. So the states there are 70% Ba 5d, 19% Sr 4d and 11% in other orbitals. The d shells of Ba and Sr are wide enough to take in part of their neighbours' states, so their shares can be too high. All the states, of both spins, per eV and atom: 0.807 at the Fermi level. Below it they average 1.090 over 0.3 eV and 1.008 over 1.5 eV, and above it 2.137 and 2.131. Averaged over about 0.1 eV, the curve that gives those means has 1.365 at its own Fermi level, so the figures at the Fermi level depend much on how the states are smeared and sampled. Within 1.5 eV of the Fermi level, and averaged over about 0.1 eV, that density is highest (2.35) at +0.15 eV. It is lowest (0.56) at the lower end of that range.", "The remaining notes are on the crystal's structure and ground state.", "The magnetic order is undecided, since a rougher run with opposed spins, which are slight within the atomic spheres, ended near or below parallel spins and wasn't followed up. DFT often gives a metal weak moments that the real one lacks, so this one's may not be real."]}, "run_times": {"this_property": ["Our DFT code, r²SCAN single point with density of states, 8 runs (3 atoms, 16×16×16 k-mesh for the density of states, spin-polarised): from 2.1 min (9×9×9 k-mesh) to 5.4 min (13×13×13 k-mesh) on 16 vCPUs, summing to 25 min.", "Of these, the runs added for the analysis of the shells (methods run: r²SCAN) used 3.4 vCPU-hours.", "Of these, the runs added for the analysis of the Fermi level (methods run: r²SCAN) used 3.3 vCPU-hours.", "A calculation may also rest on runs that weren't added for it."]}}